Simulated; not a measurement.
{"formula": "CsPbHoCl6", "space_group": "P312", "property": "refractive index and optical absorption", "method": {"name": "r²SCAN+rVV10 by independent particles, moved to HSE06's gap, without excitons, local fields, phonons or spin–orbit coupling", "program": "Our DFT code (and our DFT code for the ground state's spin–orbit coupling)", "known_error": "We have no test with 4f electrons held in the core, and in our tests on 54 other crystals with direct gaps over 1.2 eV, it missed the refractive index measured below the gap by 3% on average."}, "notes": ["The 4f electrons of Ho are held in the core, so every transition from or to them is missing, and the real crystal can absorb light below these onsets.", "The onsets share the error of HSE06's gap. In our tests on ten halides of Tl or Pb, HSE06 without spin–orbit coupling missed the measured gap by 0.3 eV on average, either way.", "In our tests on five halides of Tl or Pb, HSE06's gap with the coupling was 0.4 to 1.0 eV narrower than the measured one.", "Coordinates of k are in the reciprocal axes of the conventional cell.", "The remaining notes are on the crystal's structure and ground state.", "Ho is calculated as trivalent, with its 4f electrons held in the core, so their moment and levels are left out. Its PAW file is pslibrary's, regenerated with an added f projector that was set by agreement with VASP.", "The gap in r²SCAN+rVV10 is usually too narrow, but the 4f levels that are left out, above all Pr's and Tb's, can really lie inside a wide gap, and make the real one narrower still.", "With spin–orbit coupling a gap in r²SCAN+rVV10 is usually too narrow, so it needn't be nearer the real one than the gap without."], "structure": {"cell": {"a": 7.29, "c": 7.123}, "sites": [["Cs", "1a", 0, 0, 0], ["Pb", "1d", "1/3", "2/3", 0.5], ["Ho", "1f", "2/3", "1/3", 0.5], ["Cl", "6l", 0.3922, 0.0263, 0.7161]], "relaxed_in": "r²SCAN+rVV10", "starting_structure": "a calculated one from the Alexandria database"}, "values": {"refractive_index_at_long_wavelengths": 1.72, "electronic_permittivity": 2.95, "refractive_index_at_589_nm": 1.75, "refractive_index_at_589_nm_by_polarisation": {"across c": 1.77, "along c": 1.73}, "birefringence_at_long_wavelengths": 0.036, "birefringence_at_589_nm": 0.041, "abbe_number": 30, "onset_of_direct_absorption_at_1_per_μm_eV": 5.67, "onset_above_band_gap_eV": 0.11, "onset_of_direct_absorption_at_10_per_μm_eV": 5.72, "direct_absorption_at_589_nm_per_μm": 0, "efficiency_of_an_ideal_solar_cell_0.5_μm_thick_by_direct_absorption_percent": 0.0}, "ground_state": {"method": "r²SCAN+rVV10", "program": "Our DFT code, and our DFT code for spin–orbit coupling", "energy_above_hull_meV_per_atom": 59, "magnetic_order_without_4f_moments": "none"}, "notes_on_the_results": {"notes": ["Every transition is moved up by 0.61 eV, which makes the least direct gap 5.67 eV, as in HSE06. The band gap in HSE06 is 5.56 eV, and without phonons nothing is absorbed between the two.", "The transition across r²SCAN+rVV10's least direct gap, at a point near k = (0.33, 0.33, 0.25), is allowed: its Kane energy 2|p|²/m is 2.56 eV, as a mean over polarisations (3.8 across c and 0.00 along c).", "The polarisations' onsets lie close together: their spread, from where one reaches 1 per μm to where all do, is 0.03 eV.", "Up to 13 eV, the mean ε₂, smoothed by 0.1 eV, has 5 peaks, of which the lowest in energy and the most prominent are 5.3 at 6.0 eV, 5.7 at 7.5 eV, 2.6 at 9.9 eV and 2.7 at 12.4 eV.", "The mean indices, the absorption, its onsets and the efficiency are from n and k averaged over the three principal polarisations, whose permittivities are the eigenvalues of the complex tensor. The electronic permittivity is the mean of those eigenvalues in the static limit, and so needn't be the mean index squared.", "Spin–orbit coupling, which is left out, narrows the least direct gap by an estimated 1.04 eV, and may move the onsets by as much. That estimate is from r²SCAN's gaps with and without the coupling, in our DFT code.", "The remaining notes are on the crystal's structure and ground state.", "The earlier builds can't add it with PAW files that hold 4f electrons in the core. The two runs' gaps are 4.02 eV with the coupling and 4.96 eV without it, and the gap that is given adds that change to the ground state's own."]}, "run_times": {"this_property": ["Our DFT code, HSE06 single point with band energies (9 atoms, 3×3×3 k-mesh, bands at 6 k-points): 93 s on 16 vCPUs (Intel Xeon).", "Our DFT code, r²SCAN+rVV10 single point with independent-particle optics (9 atoms, 4×4×4 k-mesh, 99 bands, k·p interpolation between the k-points): 53 s on 4 vCPUs (Intel Xeon).", "Our DFT code, r²SCAN+rVV10 single point with independent-particle optics (9 atoms, 4×4×4 k-mesh, 1 k-point for the optics, 35 empty bands): 32 s on 4 vCPUs (Intel Xeon).", "Together these used 30 vCPU-minutes."]}}